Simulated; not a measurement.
{"formula": "Hg2ReO5(OH)", "space_group": "Cm", "property": "orbital make-up of the electronic states", "method": {"name": "r²SCAN+rVV10, with Löwdin's projections of the states", "program": "our DFT code", "known_error": "In our tests on 61 crystals, our DFT code and VASP agreed within 0.05 eV on a centre and 1 point on a share nine times in ten, but another choice of orbitals often changes a share by 10 to 60% of itself, and typically moves a centre by 0.1 eV, or by 0.3 for an early metal's d and 0.7 for a metal's p."}, "notes": ["Our DFT code projects the states on free atoms' orbitals, made orthogonal by Löwdin's method, and our own script averages over energy, so counts and shares are approximate.", "A shell's centre is the mean energy of the middle 80% of its filled states, over all its element's atoms, and its marks are the means around their 10% and 90% points. Its count includes its share of the bonds, so a formally empty shell has one too.", "What a shell has below the lowest energy that is counted, as in the 2s bands of N, O and F, is left out, so its count can be short.", "Energies are from the valence-band top, and states are counted down to −12 eV, or −17 for Hg 5d. A shell may have gaps between its marks, so its centre is a mean and needn't be a level. Weight in a distant band can pull a mark far out, and the centre too.", "The shares of the highest filled and the lowest empty state are means over any states that are degenerate with them. Those within 0.3 eV can differ, since a flatter band nearby can outweigh that state.", "These states are calculated without spin–orbit coupling, which would split Hg 5d and Re 5d.", "The remaining notes are on the crystal's structure and ground state.", "The gap in r²SCAN+rVV10 is typically 20 to 30% too narrow, by our tests."], "caution": "Some of these results are doubtful; see the notes after them.", "structure": {"cell": {"a": 8.85, "b": 6.754, "c": 6.546, "beta": 128.2}, "sites": [["Hg", "4b", 0, 0.2476, 0], ["Re", "2a", 0.0641, 0, 0.5476], ["O", "2a", 0.1818, 0, 0.8857], ["O", "2a", 0.5488, 0, 0.8696], ["O", "2a", 0.8225, 0, 0.4024], ["O", "2a", 0.918, 0, 0.0848], ["O", "4b", 0.146, 0.2186, 0.5068], ["H", "2a", 0.6888, 0, 0.9454]], "relaxed_in": "r²SCAN+rVV10", "starting_structure": "a calculated one from the Alexandria database"}, "values": {"filled_shells": {"Hg 5d": {"electrons_per_atom": 9.8, "centre_eV": -4.81, "lower_mark_eV": -6.3, "upper_mark_eV": -2.8}, "Re 5d": {"electrons_per_atom": 3.9, "centre_eV": -4.45, "lower_mark_eV": -5.4, "upper_mark_eV": -3.0}, "O 2p": {"electrons_per_atom": 4.8, "centre_eV": -2.4, "lower_mark_eV": -5.7, "upper_mark_eV": -0.4}, "H 1s": {"electrons_per_atom": 0.3, "centre_eV": -6.18, "lower_mark_eV": -7.4, "upper_mark_eV": -2.8}}, "shares_within_0.3_eV_of_the_valence_band_top_percent": {"O 2p": 84, "Hg 5d": 10, "Re 5d": 1, "the rest": 5}, "shares_within_0.3_eV_of_the_conduction_band_bottom_percent": {"O 2p": 23, "Hg 5d": 10, "H 1s": 3, "Re 5d": 1, "the rest": 64}, "shares_of_the_highest_filled_state_percent": {"O 2p": 84, "Hg 5d": 11, "the rest": 5}, "shares_of_the_lowest_empty_state_percent": {"O 2p": 21, "Hg 5d": 11, "H 1s": 3, "the rest": 65}}, "ground_state": {"method": "r²SCAN+rVV10", "program": "our DFT code", "energy_above_hull_meV_per_atom": 49, "magnetic_order": "none"}, "notes_on_the_results": {"notes": ["The rest of the states lies in shells that aren't named, such as most elements' outer s, or in no orbital, as between the atoms. At the conduction-band bottom it is so large that the named shells are a poor description. Most metals' empty p shells aren't projected on, so their neighbours' counts and shares take in part of that weight."]}, "run_times": {"this_property": ["Our DFT code, r²SCAN+rVV10 single point with density of states (10 atoms, 6×6×6 k-mesh, 12×12×12 k-mesh for the density of states): 23 s on 16 vCPUs (AMD EPYC)."]}}